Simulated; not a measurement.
{"formula": "Zr3Tc2Al", "space_group": "P4/mmm", "property": "optical response and colour of a metal", "method": {"name": "r²SCAN", "program": "dft", "known_error": "In our tests on 21 metals, its reflectance near 633 nm missed the measured one by 4 percentage points in the median, but by 19 to 28 in copper, TiN and AuAl₂, and in an earlier test by 38 in VN."}, "notes": ["The spectrum is that of independent particles, without local fields or spin–orbit coupling. The free electrons' damping isn't calculated, but taken as 0.1 eV. The transitions between bands are smeared by 0.1 eV, and their lifetimes, which would smooth peaks and dips, are left out.", "A reflectance is a flat surface's at normal incidence, and the colour is that of its mirror reflection in daylight. They and ε are means over polarisations. The film is free-standing and has that mean ε, and the sunlight is AM1.5G. The sphere is far smaller than the wavelength, and a value for a range is a mean over photon energy.", "The lowest plasmon is taken as the first energy at which ε₁ rises through zero with an ε₂ under 2, or under 5 if that zero is sharp. The strongest peak of energy loss can lie far higher. Over 8 eV ε₁ often grazes zero, so the plasmon can be many eV wide, and another zero could have counted. Its energy hasn't been tested against measurement."], "values": {"unscreened_plasma_energy_of_free_electrons_eV": 4.25, "least_unscreened_plasma_energy_over_polarisations_eV": 3.13, "polarisation_of_plasmon_and_onset": "across c", "lowest_plasmon_eV": 14.61, "interband_onset_eV": null, "reflectance_percent": {"450 nm": 58, "550 nm": 56, "633 nm": 53, "650 nm": 53}, "permittivity_at_633_nm": {"ε1": 17, "ε2": 27}, "interband_ε2": {"0.5 eV": 26, "0.75 eV": 24, "1 eV": 18, "1.25 eV": 18, "1.5 eV": 20, "2 eV": 27, "3 eV": 27, "5 eV": 12}, "colour_CIELAB": {"L*": 79, "a*": -1, "b*": -2, "C*": 2}, "sunlight_absorbed_by_an_opaque_piece_percent": 45, "daylight_through_a_10_nm_film_percent": 14, "width_of_hyperbolic_range_eV": 0.0, "absorption_of_a_small_sphere_in_water_um2_per_um3": {"400 to 700 nm": 7.6, "700 to 1350 nm": 4.2}, "mean_interband_ε2_from_800_to_2500_nm": 21}, "structure": {"cell": {"a": 3.346, "c": 9.765}, "sites": [["Zr", "1a", 0, 0, 0], ["Zr", "2g", 0, 0, 0.3235], ["Tc", "2h", 0.5, 0.5, 0.1706], ["Al", "1d", 0.5, 0.5, 0.5]], "relaxed_in": "r²SCAN", "starting_structure": "a calculated one from the Open Quantum Materials Database"}, "ground_state": {"method": "r²SCAN", "program": "dft", "energy_above_hull_meV_per_atom": 0, "magnetic_order": "none"}, "notes_on_the_results": {"notes": ["The free electrons' plasma energy is 4.25 eV (4.7 across c and 3.1 along c). The plasmon is given for light polarised across c, where the crystal conducts best. That polarisation's ε₁ first rises through zero at 0.92 eV, but with an ε₂ of 17 that is too damped to count as a plasmon. The lowest zero that is sharp, or has little loss, is the plasmon at 14.61 eV.", "Up to 8 eV, the mean ε₂ of the transitions between bands has a local peak of 31 at 2.4 eV. For light polarised across c, the ε₂ of the transitions between bands is already over 1 at 0.3 eV, the lowest energy that is looked at, so no onset is given. A clear window, in which it stays under 1 just above the plasmon, is looked for only where the plasmon lies under 5 eV.", "At 633 nm, depending on the polarisation, it reflects 55% across c and 51% along c, a contrast of 4 points.", "Between 0.5 and 5 eV, a small sphere of it in water absorbs with its most prominent peak at 0.96 eV, where its cross-section for each volume is 4.7 μm² per μm³ and ε is 2.8 + 17i for the polarisation that absorbs most. By 5 eV that cross-section has risen further, to 44. The sphere's plasmon needs ε₁ near −3.5 and a small ε₂.", "From 0.64 eV to 0.87 eV, ε₁ is negative for one polarisation and positive for another, and that is the widest of several such stretches. But to count as hyperbolic it has to be larger in size than ε₂ in both, and no such range is 0.05 eV wide. Within that stretch it comes nearest at 0.72 eV, where ε is −17 + 23i across c and 4.2 + 42i along c."]}, "run_times": {"this_property": ["r²SCAN single point with independent-particle optics (6 atoms, 486 k-points, 93 bands, k·p interpolation between the k-points): 51 s on 4 vCPUs (Intel Xeon)."]}}